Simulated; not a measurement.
{"formula": "In(IO3)2(OH)·H2O", "space_group": "P-1", "property": "infrared spectrum", "method": {"name": "r²SCAN+rVV10, from the harmonic vibrations at Γ and the Born charges, with the response to a field in r²SCAN", "program": "dft", "known_error": "In our tests of r²SCAN on 200 measured infrared and Raman lines of 41 crystals, half of the frequencies were within 1.6% and nine in ten within 7%, soft ones worst, but no intensity was compared with a measurement."}, "notes": ["By symmetry, the optical modes are 39Ag, seen in Raman spectra alone; and 42Au, seen in infrared spectra alone.", "Only a few kinds of bond are examined in naming a mode's motion, so it may also stretch others.", "The lines are at their harmonic, transverse frequencies. Stability away from Γ wasn't calculated. Intensities are areas, averaged over directions and for a mole of the formula as it's written. A relative one has the largest as 100, and is null where symmetry forbids the line. Only the main shares of the kinetic energy are given.", "Harmonic stretches of bonds to H lie several per cent above the real ones.", "The values leave out spin–orbit coupling.", "The remaining notes are on the crystal's structure and ground state.", "The gap in r²SCAN+rVV10 is typically 20 to 30% too narrow, by our tests."], "structure": {"cell": {"a": 6.632, "b": 7.277, "c": 7.666, "alpha": 101.12, "beta": 92.41, "gamma": 105.11}, "sites": [["In", "1a", 0, 0, 0], ["In", "1b", 0, 0, 0.5], ["H", "2i", 0.0243, 0.2523, 0.2977], ["H", "2i", 0.1867, 0.5438, 0.4493], ["H", "2i", 0.2384, 0.517, 0.2555], ["I", "2i", 0.2812, 0.4415, 0.8358], ["I", "2i", 0.4831, 0.0229, 0.2629], ["O", "2i", 0.0431, 0.8911, 0.7302], ["O", "2i", 0.1215, 0.4906, 0.3284], ["O", "2i", 0.1207, 0.2952, 0.9725], ["O", "2i", 0.1949, 0.2877, 0.6155], ["O", "2i", 0.2917, 0.9362, 0.4164], ["O", "2i", 0.3028, 0.9594, 0.059], ["O", "2i", 0.4751, 0.6293, 0.1431], ["O", "2i", 0.4805, 0.7188, 0.6771]], "relaxed_in": "r²SCAN+rVV10", "starting_structure": "a measured one from the Crystallography Open Database"}, "values": {"infrared_active_lines": 42, "strongest_line_cm-1": 3074, "its_intensity_km_per_mol": 2474, "total_intensity_km_per_mol": 10525, "highest_polar_longitudinal_frequency_cm-1": 3755, "lines": [{"frequency_cm-1": 56, "symmetry": "Au", "relative_intensity": 0, "raman_active": false, "kinetic_energy": "I 47%, O 45%", "motion": "shifts IO₃ groups"}, {"frequency_cm-1": 58, "symmetry": "Ag", "relative_intensity": null, "raman_active": true, "kinetic_energy": "I 52%, O 44%", "motion": "shifts IO₃ groups"}, {"frequency_cm-1": 65, "symmetry": "Au", "relative_intensity": 1, "raman_active": false, "kinetic_energy": "I 48%, O 27%, In 22%", "motion": "shifts IO₃ groups"}, {"frequency_cm-1": 69, "symmetry": "Au", "relative_intensity": 0, "raman_active": false, "kinetic_energy": "In 33%, I 33%, O 32%"}, {"frequency_cm-1": 75, "symmetry": "Ag", "relative_intensity": null, "raman_active": true, "kinetic_energy": "O 53%, I 43%", "motion": "shifts IO₃ groups"}, {"frequency_cm-1": 84, "symmetry": "Ag", "relative_intensity": null, "raman_active": true, "kinetic_energy": "I 64%, O 35%", "motion": "shifts IO₃ groups"}, {"frequency_cm-1": 85, "symmetry": "Au", "relative_intensity": 1, "raman_active": false, "kinetic_energy": "In 36%, I 35%, O 28%"}, {"frequency_cm-1": 95, "symmetry": "Au", "relative_intensity": 0, "raman_active": false, "kinetic_energy": "O 51%, In 41%"}, {"frequency_cm-1": 95, "symmetry": "Ag", "relative_intensity": null, "raman_active": true, "kinetic_energy": "O 54%, I 45%", "motion": "shifts IO₃ groups"}, {"frequency_cm-1": 105, "symmetry": "Au", "relative_intensity": 0, "raman_active": false, "kinetic_energy": "O 50%, In 24%, I 16%"}, {"frequency_cm-1": 108, "symmetry": "Au", "relative_intensity": 0, "raman_active": false, "kinetic_energy": "O 56%, In 34%"}, {"frequency_cm-1": 110, "symmetry": "Ag", "relative_intensity": null, "raman_active": true, "kinetic_energy": "I 57%, O 41%", "motion": "shifts IO₃ groups"}, {"frequency_cm-1": 124, "symmetry": "Au", "relative_intensity": 6, "raman_active": false, "kinetic_energy": "In 49%, O 34%, I 16%"}, {"frequency_cm-1": 129, "symmetry": "Ag", "relative_intensity": null, "raman_active": true, "kinetic_energy": "O 56%, I 28%, H 16%"}, {"frequency_cm-1": 131, "symmetry": "Au", "relative_intensity": 0, "raman_active": false, "kinetic_energy": "O 65%, I 15%", "motion": "turns IO₃ groups"}, {"frequency_cm-1": 138, "symmetry": "Au", "relative_intensity": 0, "raman_active": false, "kinetic_energy": "O 80%", "motion": "turns IO₃ groups"}, {"frequency_cm-1": 142, "symmetry": "Ag", "relative_intensity": null, "raman_active": true, "kinetic_energy": "O 71%, I 27%"}, {"frequency_cm-1": 147, "symmetry": "Au", "relative_intensity": 0, "raman_active": false, "kinetic_energy": "In 52%, O 42%"}, {"frequency_cm-1": 156, "symmetry": "Ag", "relative_intensity": null, "raman_active": true, "kinetic_energy": "O 59%, I 38%"}, {"frequency_cm-1": 163, "symmetry": "Au", "relative_intensity": 9, "raman_active": false, "kinetic_energy": "O 70%, In 18%", "motion": "turns IO₃ groups"}, {"frequency_cm-1": 170, "symmetry": "Ag", "relative_intensity": null, "raman_active": true, "kinetic_energy": "O 61%, I 32%"}, {"frequency_cm-1": 182, "symmetry": "Au", "relative_intensity": 4, "raman_active": false, "kinetic_energy": "O 75%"}, {"frequency_cm-1": 185, "symmetry": "Ag", "relative_intensity": null, "raman_active": true, "kinetic_energy": "O 68%, I 30%", "motion": "turns IO₃ groups"}, {"frequency_cm-1": 195, "symmetry": "Ag", "relative_intensity": null, "raman_active": true, "kinetic_energy": "O 77%, I 16%", "motion": "shifts H₂O groups"}, {"frequency_cm-1": 212, "symmetry": "Ag", "relative_intensity": null, "raman_active": true, "kinetic_energy": "O 78%, I 21%", "motion": "turns IO₃ groups"}, {"frequency_cm-1": 214, "symmetry": "Au", "relative_intensity": 4, "raman_active": false, "kinetic_energy": "O 76%", "motion": "shifts H₂O groups"}, {"frequency_cm-1": 226, "symmetry": "Ag", "relative_intensity": null, "raman_active": true, "kinetic_energy": "O 88%"}, {"frequency_cm-1": 231, "symmetry": "Au", "relative_intensity": 4, "raman_active": false, "kinetic_energy": "O 38%, In 38%, I 23%"}, {"frequency_cm-1": 236, "symmetry": "Ag", "relative_intensity": null, "raman_active": true, "kinetic_energy": "O 85%"}, {"frequency_cm-1": 245, "symmetry": "Au", "relative_intensity": 5, "raman_active": false, "kinetic_energy": "O 65%, In 25%"}, {"frequency_cm-1": 260, "symmetry": "Au", "relative_intensity": 1, "raman_active": false, "kinetic_energy": "O 51%, I 27%, In 21%"}, {"frequency_cm-1": 265, "symmetry": "Ag", "relative_intensity": null, "raman_active": true, "kinetic_energy": "O 74%, I 21%", "motion": "turns IO₃ groups"}, {"frequency_cm-1": 270, "symmetry": "Au", "relative_intensity": 5, "raman_active": false, "kinetic_energy": "O 63%, In 20%"}, {"frequency_cm-1": 290, "symmetry": "Au", "relative_intensity": 4, "raman_active": false, "kinetic_energy": "O 65%, In 18%"}, {"frequency_cm-1": 294, "symmetry": "Ag", "relative_intensity": null, "raman_active": true, "kinetic_energy": "O 91%", "motion": "bends IO₃ groups"}, {"frequency_cm-1": 307, "symmetry": "Au", "relative_intensity": 7, "raman_active": false, "kinetic_energy": "O 73%, H 16%", "motion": "bends IO₃ groups"}, {"frequency_cm-1": 307, "symmetry": "Ag", "relative_intensity": null, "raman_active": true, "kinetic_energy": "O 92%", "motion": "bends IO₃ groups"}, {"frequency_cm-1": 319, "symmetry": "Au", "relative_intensity": 4, "raman_active": false, "kinetic_energy": "O 81%", "motion": "bends IO₃ groups"}, {"frequency_cm-1": 324, "symmetry": "Ag", "relative_intensity": null, "raman_active": true, "kinetic_energy": "O 89%", "motion": "bends IO₃ groups"}, {"frequency_cm-1": 337, "symmetry": "Au", "relative_intensity": 0, "raman_active": false, "kinetic_energy": "H 43%, O 42%"}, {"frequency_cm-1": 339, "symmetry": "Ag", "relative_intensity": null, "raman_active": true, "kinetic_energy": "O 86%", "motion": "turns IO₃ groups"}, {"frequency_cm-1": 350, "symmetry": "Au", "relative_intensity": 0, "raman_active": false, "kinetic_energy": "O 91%", "motion": "bends IO₃ groups"}, {"frequency_cm-1": 367, "symmetry": "Ag", "relative_intensity": null, "raman_active": true, "kinetic_energy": "O 89%", "motion": "bends IO₃ groups"}, {"frequency_cm-1": 373, "symmetry": "Au", "relative_intensity": 9, "raman_active": false, "kinetic_energy": "O 73%", "motion": "bends IO₃ groups"}, {"frequency_cm-1": 377, "symmetry": "Au", "relative_intensity": 10, "raman_active": false, "kinetic_energy": "O 82%", "motion": "bends IO₃ groups"}, {"frequency_cm-1": 394, "symmetry": "Ag", "relative_intensity": null, "raman_active": true, "kinetic_energy": "H 57%, O 42%", "motion": "turns H₂O groups"}, {"frequency_cm-1": 398, "symmetry": "Au", "relative_intensity": 5, "raman_active": false, "kinetic_energy": "O 90%", "motion": "bends IO₃ groups"}, {"frequency_cm-1": 407, "symmetry": "Ag", "relative_intensity": null, "raman_active": true, "kinetic_energy": "O 91%", "motion": "shifts OH groups"}, {"frequency_cm-1": 417, "symmetry": "Ag", "relative_intensity": null, "raman_active": true, "kinetic_energy": "O 82%", "motion": "bends IO₃ groups"}, {"frequency_cm-1": 426, "symmetry": "Au", "relative_intensity": 2, "raman_active": false, "kinetic_energy": "O 57%, H 35%"}, {"frequency_cm-1": 434, "symmetry": "Ag", "relative_intensity": null, "raman_active": true, "kinetic_energy": "O 94%", "motion": "bends IO₃ groups"}, {"frequency_cm-1": 440, "symmetry": "Ag", "relative_intensity": null, "raman_active": true, "kinetic_energy": "H 67%, O 32%", "motion": "turns H₂O groups"}, {"frequency_cm-1": 446, "symmetry": "Au", "relative_intensity": 3, "raman_active": false, "kinetic_energy": "O 56%, H 34%"}, {"frequency_cm-1": 503, "symmetry": "Ag", "relative_intensity": null, "raman_active": true, "kinetic_energy": "O 87%", "motion": "shifts OH groups"}, {"frequency_cm-1": 547, "symmetry": "Au", "relative_intensity": 10, "raman_active": false, "kinetic_energy": "O 84%", "motion": "shifts OH groups"}, {"frequency_cm-1": 608, "symmetry": "Ag", "relative_intensity": null, "raman_active": true, "kinetic_energy": "H 90%", "motion": "turns H₂O groups"}, {"frequency_cm-1": 612, "symmetry": "Au", "relative_intensity": 17, "raman_active": false, "kinetic_energy": "H 89%", "motion": "turns H₂O groups"}, {"frequency_cm-1": 702, "symmetry": "Au", "relative_intensity": 31, "raman_active": false, "kinetic_energy": "O 90%", "motion": "stretches I–O antisymmetrically"}, {"frequency_cm-1": 707, "symmetry": "Ag", "relative_intensity": null, "raman_active": true, "kinetic_energy": "O 86%", "motion": "stretches I–O"}, {"frequency_cm-1": 713, "symmetry": "Au", "relative_intensity": 22, "raman_active": false, "kinetic_energy": "O 87%", "motion": "stretches I–O antisymmetrically"}, {"frequency_cm-1": 716, "symmetry": "Ag", "relative_intensity": null, "raman_active": true, "kinetic_energy": "O 89%", "motion": "stretches I–O antisymmetrically"}, {"frequency_cm-1": 729, "symmetry": "Ag", "relative_intensity": null, "raman_active": true, "kinetic_energy": "O 90%", "motion": "stretches I–O antisymmetrically"}, {"frequency_cm-1": 758, "symmetry": "Au", "relative_intensity": 44, "raman_active": false, "kinetic_energy": "O 87%", "motion": "stretches I–O antisymmetrically"}, {"frequency_cm-1": 789, "symmetry": "Au", "relative_intensity": 27, "raman_active": false, "kinetic_energy": "O 89%", "motion": "stretches I–O antisymmetrically"}, {"frequency_cm-1": 797, "symmetry": "Au", "relative_intensity": 13, "raman_active": false, "kinetic_energy": "O 93%", "motion": "stretches I–O symmetrically"}, {"frequency_cm-1": 801, "symmetry": "Ag", "relative_intensity": null, "raman_active": true, "kinetic_energy": "O 91%", "motion": "stretches I–O"}, {"frequency_cm-1": 820, "symmetry": "Ag", "relative_intensity": null, "raman_active": true, "kinetic_energy": "O 89%", "motion": "stretches I–O antisymmetrically"}, {"frequency_cm-1": 835, "symmetry": "Au", "relative_intensity": 4, "raman_active": false, "kinetic_energy": "O 91%", "motion": "stretches I–O"}, {"frequency_cm-1": 843, "symmetry": "Ag", "relative_intensity": null, "raman_active": true, "kinetic_energy": "O 92%", "motion": "stretches I–O"}, {"frequency_cm-1": 924, "symmetry": "Au", "relative_intensity": 7, "raman_active": false, "kinetic_energy": "H 95%", "motion": "turns OH groups"}, {"frequency_cm-1": 927, "symmetry": "Ag", "relative_intensity": null, "raman_active": true, "kinetic_energy": "H 95%", "motion": "turns OH groups"}, {"frequency_cm-1": 1240, "symmetry": "Ag", "relative_intensity": null, "raman_active": true, "kinetic_energy": "H 95%", "motion": "turns OH groups"}, {"frequency_cm-1": 1249, "symmetry": "Au", "relative_intensity": 7, "raman_active": false, "kinetic_energy": "H 95%", "motion": "turns OH groups"}, {"frequency_cm-1": 1627, "symmetry": "Au", "relative_intensity": 6, "raman_active": false, "kinetic_energy": "H 92%", "motion": "bends H₂O groups"}, {"frequency_cm-1": 1646, "symmetry": "Ag", "relative_intensity": null, "raman_active": true, "kinetic_energy": "H 93%", "motion": "bends H₂O groups"}, {"frequency_cm-1": 3074, "symmetry": "Au", "relative_intensity": 100, "raman_active": false, "kinetic_energy": "H 94%", "motion": "stretches O–H"}, {"frequency_cm-1": 3086, "symmetry": "Ag", "relative_intensity": null, "raman_active": true, "kinetic_energy": "H 94%", "motion": "stretches O–H"}, {"frequency_cm-1": 3568, "symmetry": "Au", "relative_intensity": 36, "raman_active": false, "kinetic_energy": "H 95%", "motion": "stretches O–H"}, {"frequency_cm-1": 3572, "symmetry": "Ag", "relative_intensity": null, "raman_active": true, "kinetic_energy": "H 95%", "motion": "stretches O–H"}, {"frequency_cm-1": 3748, "symmetry": "Ag", "relative_intensity": null, "raman_active": true, "kinetic_energy": "H 94%", "motion": "stretches O–H"}, {"frequency_cm-1": 3751, "symmetry": "Au", "relative_intensity": 14, "raman_active": false, "kinetic_energy": "H 94%", "motion": "stretches O–H"}]}, "ground_state": {"method": "r²SCAN+rVV10", "program": "dft", "energy_above_hull_meV_per_atom": 6, "magnetic_order": "none"}, "notes_on_the_results": {"notes": ["The Born charges, as means over directions and each element's atoms, are 3.71 for In, 0.59 for H, 3.87 for I and −1.65 for O. A line's dipole needn't follow from the mean Born charges, since their principal values run from 2.75 to 4.48 for In, from 0.28 to 1.50 for H, from 2.71 to 4.89 for I and from −3.15 to −0.74 for O."]}, "run_times": {"this_property": ["r²SCAN+rVV10 finite-difference Γ-point phonons with their ground state (28 atoms, 36 k-points): 6.4 min on 16 vCPUs (AMD EPYC).", "r²SCAN DFPT permittivity and Born charges with their ground state (28 atoms, 36 k-points, further k-points of its own for the field's response): 19 s on 16 vCPUs (AMD EPYC).", "Together these used 1.8 vCPU-hours."]}}